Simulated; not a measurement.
{"formula": "Cs4TlCa3Br12", "space_group": "Im-3m", "property": "band gap", "method": {"name": "HSE06, without phonons or spin–orbit coupling, but for the values that name the coupling", "program": "dft", "known_error": "We have no test on such magnets, and in our tests on 44 magnetic insulators of 3d metals HSE06 missed the measured gap by 0.7 eV on average."}, "notes": ["That is with the moments along c, and is only an estimate, since a magnet's band edges may be other states in the two methods.", "The remaining notes are on the crystal's structure and ground state.", "r²SCAN+rVV10 can choose the wrong magnetic order, or give one to a crystal that really has none."], "caution": "The crystal's structure or ground state is in some doubt; see the notes after the results.", "values": {"band_gap_eV": 0.63, "gap_type": null, "least_direct_gap_eV": null, "band_gap_with_spin_orbit_eV": 0.63, "sizes_of_the_largest_moments_within_atomic_spheres_μB": {"Tl": 0.28}}, "structure": {"cell": {"a": 11.383}, "sites": [["Cs", "8c", 0.25, 0.25, 0.25], ["Tl", "2a", 0, 0, 0], ["Ca", "6b", 0, 0.5, 0.5], ["Br", "12d", 0.25, 0, 0.5], ["Br", "12e", 0.2533, 0, 0]], "relaxed_in": "r²SCAN+rVV10", "starting_structure": "a calculated one from the Alexandria database"}, "ground_state": {"method": "r²SCAN+rVV10", "program": "dft", "energy_above_hull_meV_per_atom": 40, "band_gap_eV": 0.21, "band_gap_with_spin_orbit_eV": 0.21, "magnetic_order": "antiferromagnetic", "kind_of_order_is_decided_in_this_method": false}, "notes_on_the_results": {"notes": ["Whether the gap is direct is left open, since the calculated cell, of 40 atoms, is nearly 8 copies of a smaller one, whose bands it folds together.", "Spin–orbit coupling doesn't change the gap in r²SCAN+rVV10 on this structure, and so is taken not to change HSE06's.", "The coupling changes the ground state's gap by at most a third, and on average narrows its direct gaps by under a third of the least one, so the bands are taken not to be inverted by it.", "The remaining notes are on the crystal's structure and ground state.", "The ground state's band edges weren't searched for again with spin–orbit coupling, so its gap with that may be too wide.", "By the formula's charges, its Tl has a partly filled s shell, so in the real crystal those ions may split into two valences, and have no moments. In our tests the lowest forms of BaBiO₃, SrBiO₃ and BiO₂ had two Bi sites and no moments."]}, "run_times": {"this_property": ["HSE06 single point with band energies, 4 runs (40 atoms, 3 k-points, spin-polarised): from 3.4 min (bands at 7 k-points) to 11 min (bands at 21 k-points) on 32 vCPUs (Intel Xeon), summing to 30 min."]}}